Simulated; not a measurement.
{"formula": "Y2Pd2Al", "space_group": "Immm", "property": "electric field gradients and quadrupole couplings", "method": {"name": "r²SCAN", "program": "our DFT code", "known_error": "In our tests on 74 crystals, 83 quadrupole couplings of various elements lay typically 10% from the measured ones, and within 25% four times in five, though small ones can be far off."}, "notes": ["The gradients are for atoms at rest. Vzz is the tensor's principal value of largest size. A coupling is the size of eQVzz/h, for the isotope's tabulated quadrupole moment Q (Stone, IAEA, INDC(NDS)-0833, 2021).", "The gradient at Pd is what is left of large parts that cancel. In our repeats of gradients over 0.3 × 10²¹ V/m² that passed our other checks, our DFT code's and VASP's sizes differed by over a quarter at 3 of 36 sites of Pd and 12 of 55 of Pt."], "caution": "Some of these results are doubtful; see the notes after them.", "structure": {"cell": {"a": 4.322, "b": 5.671, "c": 8.523}, "sites": [["Y", "4i", 0, 0, 0.2982], ["Pd", "4g", 0, 0.2595, 0], ["Al", "2b", 0, 0.5, 0.5]], "relaxed_in": "r²SCAN", "starting_structure": "a calculated one from the Alexandria database"}, "values": {"sites": {"Y": {"Vzz_1e21_V_per_m2": 4.27, "asymmetry": 0.58}, "Pd": {"Vzz_1e21_V_per_m2": 14.0, "asymmetry": 0.31, "isotope": "105Pd", "quadrupole_coupling_size_MHz": 223, "highest_NQR_line_MHz": 65.7}, "Al": {"Vzz_1e21_V_per_m2": 1.61, "asymmetry": 0.91, "Vzz_axis": "along c", "isotope": "27Al", "quadrupole_coupling_size_MHz": 5.69, "highest_NQR_line_MHz": 1.53}}}, "ground_state": {"method": "r²SCAN", "program": "our DFT code", "energy_above_hull_meV_per_atom": 24, "magnetic_order": "none"}, "notes_on_the_results": {"notes": ["By Löwdin's projections, Al's p orbital along the axis of Vzz holds 0.90 electrons, and the two across it 0.86 each on average. These counts move charge from anions to cations, so they compare only between sites with like neighbours, and to about 0.03 electron. In our tests an imbalance of under 0.2 electron followed the gradient poorly.", "At Y and Pd, a coarser mesh of k-points may change the gradient by up to a quarter, or by 0.04 × 10²¹ V/m² where it is small.", "Where the asymmetry is near 1, Vzz's sign and axis say little."]}, "run_times": {"this_property": ["Our DFT code, r²SCAN single point with electric field gradients (5 atoms, 4,000 k-points): 9 s on 16 vCPUs (AMD EPYC).", "Our DFT code, r²SCAN single point with electric field gradients (5 atoms, 1,944 k-points): 28 s on 4 vCPUs (Intel Xeon).", "Our DFT code, r²SCAN single point (5 atoms, 864 k-points): 22 s on 4 vCPUs (Intel Xeon).", "Together these used 5.7 vCPU-minutes."]}}